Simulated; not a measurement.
{"formula": "EuThGe2O7", "space_group": "C2", "property": "Bader charges", "method": {"name": "r²SCAN, with Bader's analysis of the density", "program": "our DFT code", "known_error": "In our tests on over 100 crystals, our DFT code's and VASP's mean charges of an element differed by 0.01 e in the median, and by about 0.3 e at most, in perchlorates, where our DFT code's match a calculation with all the electrons."}, "notes": ["A Bader charge is not an oxidation state: in a salt it's usually smaller, and in an alloy it also counts how the atoms share the space.", "Our own script averages the atoms' charges, and gives any maximum of the density on a bond between two like atoms of a non-metal or metalloid to those atoms.", "Electrons between the atoms, as in an electride, count as an atom's unless the density has a maximum there.", "The values leave out spin–orbit coupling.", "The remaining notes are on the crystal's structure and ground state.", "r²SCAN can make the volume of a compound of divalent Eu 5% too small.", "r²SCAN can choose the wrong magnetic order in a metal."], "caution": "The crystal's structure or ground state is in some doubt; see the notes after the results.", "structure": {"cell": {"a": 7.397, "b": 9.492, "c": 4.991, "beta": 101.17}, "sites": [["Eu", "2a", 0, 0, 0], ["Th", "2a", 0, 0.6032, 0], ["Ge", "4c", 0.216, 0.2865, 0.4208], ["O", "2b", 0, 0.2377, 0.5], ["O", "4c", 0.1228, 0.7925, 0.2743], ["O", "4c", 0.2085, 0.4417, 0.2307], ["O", "4c", 0.238, 0.6415, 0.7737]], "relaxed_in": "r²SCAN", "starting_structure": "a calculated one from the Alexandria database"}, "values": {"mean_charges_e": {"Eu": 1.69, "Th": 2.82, "Ge": 2.48, "O": -1.35}, "mean_basin_volumes_Å3": {"Eu": 19.5, "Th": 19.1, "Ge": 8.1, "O": 16.7}}, "ground_state": {"method": "r²SCAN", "program": "our DFT code", "energy_above_hull_meV_per_atom": 64, "magnetic_order": "ferromagnetic", "kind_of_order_is_decided_in_this_method": false}, "notes_on_the_results": {"notes": ["The remaining notes are on the crystal's structure and ground state.", "Going by its formulas, the lowest mixture of competing phases holds more trivalent Eu than the crystal does. r²SCAN binds that ion too weakly, and so puts the crystal too low against that mixture.", "The magnetic order is undecided, since the lowest states are too close to rank with confidence.", "r²SCAN puts europium's filled 4f states too high, which often closes a gap, and then makes its magnetic order unreliable. In that functional the crystal's electrons nearly fill whole bands, so the real one may well be a semiconductor.", "Spin–orbit coupling takes the ground state's density of states at the Fermi level from 0.13 to 0.00 per eV per atom."]}, "run_times": {"this_property": ["Our DFT code, r²SCAN single point with Bader charges (11 atoms, 576 k-points, spin-polarised): 2.8 min on 16 vCPUs (Intel Xeon)."]}}